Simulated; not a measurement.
{"formula": "YCoC2", "space_group": "Cc", "property": "altermagnetism and spin splitting", "method": {"name": "r²SCAN", "program": "dft", "known_error": "Its classing of a given order agreed with a second analysis for all 137 antiferromagnets in our tests, so it is as sure as the calculated order and structure."}, "notes": ["In the calculated order, spins are opposed in all of the Co–Co pairs at 3.66 Å and in none at 3.71 Å. The real crystal's pattern can be another."], "caution": "The crystal's structure or ground state is in some doubt; see the notes after the results.", "values": {"is_altermagnet": false, "largest_spin_moment_within_a_sphere_μB": 0.3}, "structure": {"cell": {"a": 5.169, "b": 5.178, "c": 7.283, "beta": 100.75}, "sites": [["Y", "4a", 0, 0.0682, 0], ["Co", "4a", 0.056, 0.4314, 0.6951], ["C", "4a", 0.3262, 0.1835, 0.7745], ["C", "4a", 0.4826, 0.0745, 0.9297]], "relaxed_in": "r²SCAN", "starting_structure": "a calculated one from the Alexandria database"}, "ground_state": {"method": "r²SCAN", "program": "dft", "energy_above_hull_meV_per_atom": 0, "magnetic_order": "antiferromagnetic", "kind_of_order_is_decided_in_this_method": false}, "notes_on_the_results": {"notes": ["It isn't an altermagnet, since a translation takes one spin's atoms to the other's, which makes the two spins' bands the same at every k-point. None of the orders that were searched is one.", "The remaining notes are on the crystal's structure and ground state.", "The magnetic order is undecided, since the lowest states are too close to rank with confidence. DFT often gives a metal weak moments that the real one lacks, so this one's may not be real."]}}